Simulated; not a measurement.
{"material": "amorphous Hf₅₅Sr₂₉Al₁₆ oxide", "family": "amorphous high-κ oxides", "design": {"base": "Hf", "second": "Sr", "second_percent": 29, "third": "Al", "third_percent": 16, "fourth": null, "fourth_percent": 0, "nitrogen": 0}, "nominal_atomic_percent": {"Al": 6.08, "Hf": 20.91, "O": 61.98, "Sr": 11.03}, "method": "One cell of this glass, which learned potentials quenched from the melt and DFT then relaxed. One cell's values scatter about the glass's. Springs kept the hot anions from pairing. So fast a quench leaves more disorder than a real glass has, and the composition may really crystallise or unmix. VASP then calculated the cells in r²SCAN+rVV10 at one k-point, without spin. A cell counts as relaxed if no force is over 0.15 eV/Å. A learned potential proposes how the ions follow a strain or a field, and directions in which it slides are pinned. That can leave one cell's modulus a fifth too high. The moduli are Voigt's averages, an upper bound. Neighbours are counted within 1.32 times the cation's usual distance to its three nearest anions, and their means are over the cations. The mean bond length averages each kind of bond's median. The formation energy is from the elements' crystals and molecules, whose runs had their own cutoff and k-meshes, with no correction. The electrons' responses are plain r²SCAN's. The spectrum is of independent electrons on a finer mesh, with the empty bands raised by HSE06's shift. Tauc's line is fitted where α is 30,000 to 200,000 per cm, and no gap is given where it ends well below the cells' lowest transitions. The index is at 633 nm, from ε∞ in a finite field, with that spectrum's dispersion.", "check_against_measurements": {"summary": "Against measurements on dense films and bulk glasses of oxides and oxynitrides, this method's mean error, and its root-mean-square error in a change, were: density 1% low and 5% (45 cases); Young's modulus 18% low and 21% (29 cases); index 1% high and 3% (34 cases); dielectric constant κ 3% low and 37% (76 cases); Tauc gap 13% low and 23% (31 cases, and 1 with no value). Over amorphous materials of all sorts, they were 1% high and 2% for 50 bond lengths, and 1% high and 13% for 53 coordination numbers. No formation energy or thermal conductivity was compared.", "properties": {"density": {"bar": "met", "least_change_taken_as_resolved": "12%"}, "Young's modulus": {"bar": "missed, with an error in a change of 21% (23% among films), against a bar of 11% and 64% for predicting no change", "least_change_taken_as_resolved": "26%"}, "refractive index": {"bar": "missed, with an error in a change of 4.1% among films, against a bar of 3.5% and 19% for predicting no change", "least_change_taken_as_resolved": "7%"}, "dielectric constant κ": {"bar": "missed, with an error in a change of 37% (45% among films), against a bar of 15% and 90% for predicting no change", "least_change_taken_as_resolved": "57%"}, "Tauc gap": {"bar": "missed, with an error in a change of 23%, against a bar of 9% and 39% for predicting no change", "least_change_taken_as_resolved": "26%"}, "mean bond length": {"bar": "missed, with an error in a change of 2.7% among films, against a bar of 2% and 22% for predicting no change", "least_change_taken_as_resolved": "4%"}, "mean coordination number": {"bar": "missed, with an error in a change of 13% (15% among films), against a bar of 10% and 69% for predicting no change", "least_change_taken_as_resolved": "17%"}}}, "atoms_in_the_cell": {"Al": 6, "Hf": 21, "O": 62, "Sr": 11}, "density_g_per_cm3": 7.181, "youngs_modulus_gpa": 121.651, "mean_coordination": 6.158, "mean_bond_length_angstrom": 2.235, "formation_energy_ev_per_atom": -3.577, "static_dielectric_constant": 14.807, "refractive_index": 1.933, "tauc_gap_ev": 5.531, "bulk_modulus_gpa": 110.454, "shear_modulus_gpa": 46.204, "electronic_dielectric_constant": 3.64, "hse06_gap_between_levels_at_gamma_ev": 5.108, "failures": [], "structure_from_the_learned_potential": {"cubic_cell_side_angstrom": 11.101, "positions_angstrom": {"Al": [[10.512, 3.613, 5.422], [7.756, 10.633, 7.592], [8.427, 10.78, 10.223], [0.632, 3.027, 0.19], [3.769, 1.612, 3.802], [5.311, 1.527, 6.753]], "Hf": [[6.786, 2.114, 9.912], [6.156, 0.514, 1.87], [0.371, 6.652, 6.406], [5.302, 9.136, 7.537], [1.958, 1.373, 6.145], [0.482, 1.098, 3.065], [4.112, 5.966, 6.242], [4.943, 3.721, 1.078], [7.593, 4.082, 6.697], [1.049, 8.51, 3.422], [10.983, 9.769, 6.253], [8.224, 7.723, 8.099], [1.912, 4.301, 7.829], [5.918, 8.631, 10.646], [2.385, 9.929, 8.669], [10.673, 6.283, 1.568], [7.445, 6.644, 1.603], [0.002, 8.502, 10.334], [3.486, 2.214, 9.632], [4.501, 6.634, 2.608], [6.031, 3.864, 4.01]], "O": [[9.721, 0.81, 2.579], [3.497, 5.209, 1.59], [0.053, 8.362, 1.441], [8.177, 5.844, 7.518], [6.801, 2.357, 2.818], [1.316, 8.264, 5.529], [7.314, 8.964, 6.733], [1.625, 3.332, 9.745], [2.617, 0.47, 9.828], [5.386, 10.064, 0.775], [7.422, 9.672, 9.212], [0.413, 0.395, 5.153], [10.68, 2.944, 3.842], [4.467, 5.414, 4.3], [4.04, 1.251, 5.532], [9.868, 7.908, 6.703], [0.353, 6.522, 10.807], [10.41, 5.37, 5.413], [6.159, 11.082, 6.936], [9.195, 2.899, 6.349], [8.156, 0.856, 8.875], [6.388, 2.539, 5.736], [2.005, 8.866, 10.435], [3.413, 5.618, 8.22], [5.266, 6.977, 0.508], [6.231, 7.512, 8.773], [6.141, 5.009, 2.246], [0.409, 5.555, 8.092], [0.651, 8.868, 8.243], [2.136, 5.379, 5.992], [4.3, 3.058, 2.992], [9.984, 10.206, 10.618], [0.778, 6.503, 3.171], [7.573, 0.735, 0.28], [4.78, 7.8, 6.15], [7.64, 8.303, 0.53], [7.534, 3.485, 8.64], [3.233, 8.104, 3.015], [9.316, 10.806, 6.806], [9.025, 7.104, 2.68], [3.012, 2.521, 7.636], [10.169, 2.739, 10.535], [5.613, 4.828, 6.767], [4.067, 4.041, 10.409], [6.721, 3.687, 0.027], [4.361, 0.31, 2.862], [4.918, 1.768, 0.202], [3.582, 10.061, 7.038], [8.855, 5.439, 0.794], [1.13, 0.133, 7.512], [0.757, 3.014, 6.53], [0.345, 4.39, 1.3], [6.26, 7.51, 3.152], [10.387, 9.181, 4.301], [7.61, 4.778, 4.728], [5.269, 1.904, 8.553], [1.41, 10.413, 2.806], [7.06, 10.597, 3.237], [9.444, 7.573, 9.568], [2.115, 2.002, 4.143], [1.322, 1.835, 1.316], [4.374, 9.21, 9.326]], "Sr": [[8.342, 7.171, 4.89], [1.868, 4.348, 3.298], [9.165, 9.632, 2.104], [2.901, 10.577, 0.948], [5.043, 9.485, 4.236], [8.958, 3.027, 1.611], [9.672, 5.056, 9.637], [5.78, 5.237, 9.192], [10.376, 1.648, 8.332], [8.474, 1.038, 4.666], [2.733, 6.32, 10.615]]}}, "structure_relaxed_by_dft": {"cubic_cell_side_angstrom": 11.069, "positions_angstrom": {"Al": [[10.497, 3.588, 5.414], [7.728, 10.602, 7.569], [8.417, 10.745, 10.198], [0.631, 3.012, 0.188], [3.757, 1.613, 3.794], [5.299, 1.544, 6.742]], "Hf": [[6.791, 2.11, 9.886], [6.133, 0.521, 1.855], [0.37, 6.622, 6.397], [5.276, 9.134, 7.503], [1.974, 1.329, 6.138], [0.485, 1.098, 3.062], [4.089, 5.955, 6.218], [4.954, 3.708, 1.093], [7.601, 4.065, 6.66], [1.044, 8.476, 3.412], [10.952, 9.733, 6.242], [8.199, 7.712, 8.07], [1.911, 4.265, 7.792], [5.909, 8.613, 10.604], [2.382, 9.9, 8.658], [10.633, 6.262, 1.57], [7.414, 6.643, 1.596], [0.007, 8.458, 10.294], [3.49, 2.207, 9.627], [4.487, 6.629, 2.581], [5.988, 3.884, 4.032]], "O": [[9.684, 0.821, 2.57], [3.488, 5.194, 1.584], [0.052, 8.328, 1.432], [8.126, 5.828, 7.505], [6.727, 2.371, 2.776], [1.312, 8.243, 5.516], [7.281, 8.952, 6.699], [1.631, 3.336, 9.724], [2.598, 0.471, 9.812], [5.352, 10.036, 0.766], [7.41, 9.64, 9.183], [0.411, 0.387, 5.14], [10.66, 2.938, 3.827], [4.44, 5.412, 4.275], [4.046, 1.262, 5.514], [9.833, 7.885, 6.692], [0.347, 6.488, 10.773], [10.353, 5.34, 5.427], [6.13, 11.065, 6.934], [9.185, 2.861, 6.331], [8.135, 0.848, 8.849], [6.393, 2.527, 5.713], [2.016, 8.819, 10.414], [3.417, 5.599, 8.18], [5.276, 6.955, 0.511], [6.199, 7.498, 8.745], [6.126, 5.015, 2.255], [0.41, 5.52, 8.077], [0.664, 8.796, 8.217], [2.119, 5.358, 5.964], [4.266, 3.072, 3.006], [9.981, 10.178, 10.572], [0.764, 6.473, 3.182], [7.557, 0.719, 0.284], [4.743, 7.79, 6.129], [7.629, 8.318, 0.531], [7.537, 3.465, 8.601], [3.208, 8.094, 2.996], [9.286, 10.77, 6.793], [9.001, 7.1, 2.669], [3.013, 2.493, 7.622], [10.132, 2.721, 10.511], [5.598, 4.79, 6.683], [4.077, 4.033, 10.38], [6.725, 3.687, 0.029], [4.342, 0.317, 2.845], [4.921, 1.762, 0.209], [3.55, 10.077, 6.997], [8.821, 5.438, 0.789], [1.101, 0.112, 7.509], [0.77, 2.989, 6.507], [0.334, 4.369, 1.3], [6.237, 7.507, 3.154], [10.341, 9.154, 4.294], [7.606, 4.77, 4.696], [5.266, 1.92, 8.538], [1.393, 10.378, 2.8], [7.041, 10.571, 3.233], [9.403, 7.542, 9.55], [2.104, 1.985, 4.145], [1.342, 1.835, 1.315], [4.358, 9.218, 9.292]], "Sr": [[8.304, 7.176, 4.868], [1.871, 4.331, 3.292], [9.145, 9.618, 2.1], [2.889, 10.526, 0.955], [5.031, 9.471, 4.218], [8.929, 3.036, 1.63], [9.627, 5.027, 9.613], [5.774, 5.21, 9.134], [10.349, 1.637, 8.31], [8.456, 1.015, 4.658], [2.711, 6.255, 10.57]]}}, "run_times": ["melt and quench on the learned potential PET-MAD-S 1.6 (with VASP's single points, to correct its pressure), 6 runs (100 atoms): 5,682 to 8,890 s each on 4 vCPUs (AMD EPYC).", "r²SCAN+rVV10 relaxation in VASP, 6 runs (100 atoms): 364 to 1,591 s each on 16 vCPUs (AMD EPYC, Intel Xeon).", "r²SCAN response to a field in VASP, 4 runs (100 atoms): 1,403 to 2,092 s each on 16 vCPUs (AMD EPYC, Intel Xeon).", "r²SCAN+rVV10 force constants in VASP, 4 runs (100 atoms): 575 to 1,259 s each on 16 vCPUs (AMD EPYC, Intel Xeon).", "r²SCAN+rVV10 elastic constants in VASP, 6 runs (100 atoms): 722 to 2,232 s each on 16 vCPUs (AMD EPYC, Intel Xeon).", "HSE06 levels in VASP, 4 runs (100 atoms): 196 to 372 s each on 16 vCPUs (AMD EPYC, Intel Xeon).", "r²SCAN optical spectrum in VASP, 4 runs (100 atoms): 417 to 722 s each on 16 vCPUs (AMD EPYC, Intel Xeon)."]}